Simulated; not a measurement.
{"formula": "Mg14CoVO16", "space_group": "P4/mmm", "property": "altermagnetism and spin splitting", "method": {"name": "r²SCAN+U (U = 2.3 eV on Co and 1 eV on V)", "program": "dft", "known_error": "Its classing of a given order agreed with a second analysis for all 137 antiferromagnets in our tests, so it is as sure as the calculated order and structure."}, "notes": ["In the calculated order, spins are opposed in all of the Co–Co pairs at 4.22 Å and in all of the V–V pairs at 4.22 Å. The real crystal's pattern can be another.", "The remaining notes are on the crystal's structure and ground state.", "In our tests on oxides, the gap in r²SCAN with a U missed measured ones by 0.5 eV on average, and was about as often too wide as too narrow.", "r²SCAN+U can choose the wrong magnetic order, or give one to a crystal that really has none."], "caution": "The crystal's structure or ground state is in some doubt; see the notes after the results.", "values": {"is_altermagnet": false, "largest_spin_moment_within_a_sphere_μB": 2.59}, "structure": {"cell": {"a": 8.435, "c": 4.219}, "sites": [["Mg", "2e", 0, 0.5, 0.5], ["Mg", "4k", 0.2494, 0.2494, 0.5], ["Mg", "4l", 0.2498, 0, 0], ["Mg", "4n", 0.249, 0.5, 0], ["Co", "1b", 0, 0, 0.5], ["V", "1d", 0.5, 0.5, 0.5], ["O", "1a", 0, 0, 0], ["O", "1c", 0.5, 0.5, 0], ["O", "2f", 0, 0.5, 0], ["O", "4j", 0.2499, 0.2499, 0], ["O", "4m", 0.2525, 0, 0.5], ["O", "4o", 0.2453, 0.5, 0.5]], "relaxed_in": "r²SCAN+U (U = 2.3 eV on Co and 1 eV on V)", "starting_structure": "a calculated one from the Materials Project"}, "ground_state": {"method": "r²SCAN+U", "program": "dft", "energy_above_hull_meV_per_atom": 35, "magnetic_order": "antiferromagnetic"}, "notes_on_the_results": {"notes": ["It isn't an altermagnet, since a translation takes one spin's atoms to the other's, which makes the two spins' bands the same at every k-point. None of the orders that were searched is one.", "The remaining notes are on the crystal's structure and ground state.", "The lowest calculated mixture of competing phases rests on the fitted energy of Co, with which that metal's compounds are usually off by 0.1 eV for each of its atoms, and seldom by over 0.3. Alloys and other metal-rich compounds of Co are left out in r²SCAN+U, and one of them might lower the mixture."]}}